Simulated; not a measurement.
{"formula": "Ni5GaBi", "space_group": "P4/mmm", "property": "electric field gradients and quadrupole couplings", "method": {"name": "r²SCAN", "program": "our DFT code", "known_error": "In our tests on 74 crystals, 83 quadrupole couplings of various elements lay typically 10% from the measured ones, and within 25% four times in five, though small ones can be far off."}, "notes": ["The gradients are for atoms at rest. Vzz is the tensor's principal value of largest size. A coupling is the size of eQVzz/h, for the isotope's tabulated quadrupole moment Q (Stone, IAEA, INDC(NDS)-0833, 2021, and for Bi arXiv:2503.19488). A site's number counts its element's sites in the structure's order. The gradients are calculated with harder PAW data than usual, which can change the gradients at elements other than Bi by about a tenth.", "Spin–orbit coupling is left out, which can move the gradients at and beside Bi. In our tests it moved some heavy elements' by next to nothing, and Bi's in Bi₂Se₃ by over half."], "caution": "Some of these results are doubtful; see the notes after them.", "values": {"sites": {"Ni1": {"Vzz_1e21_V_per_m2": -3.67, "asymmetry": 0.0, "isotope": "61Ni", "quadrupole_coupling_size_MHz": 14.4, "highest_NQR_line_MHz": 7.18}, "Ni2": {"Vzz_1e21_V_per_m2": 3.09, "asymmetry": 0.7, "isotope": "61Ni", "quadrupole_coupling_size_MHz": 12.1, "highest_NQR_line_MHz": 6.53}, "Ga": {"Vzz_1e21_V_per_m2": -2.25, "asymmetry": 0.0, "isotope": "69Ga", "quadrupole_coupling_size_MHz": 9.32, "highest_NQR_line_MHz": 4.66}, "Bi": {"Vzz_1e21_V_per_m2": -25.2, "asymmetry": 0.0, "Vzz_axis": "along c", "isotope": "209Bi", "quadrupole_coupling_size_MHz": 257, "highest_NQR_line_MHz": 42.8}}}, "structure": {"cell": {"a": 3.608, "c": 7.228}, "sites": [["Ni", "1a", 0, 0, 0], ["Ni", "4i", 0, 0.5, 0.2327], ["Ga", "1c", 0.5, 0.5, 0], ["Bi", "1b", 0, 0, 0.5]], "relaxed_in": "r²SCAN", "starting_structure": "a calculated one from the Open Quantum Materials Database"}, "ground_state": {"method": "r²SCAN", "program": "our DFT code", "energy_above_hull_meV_per_atom": 106, "magnetic_order": "none"}, "notes_on_the_results": {"notes": ["By Löwdin's projections, Bi's p orbital along the axis of Vzz holds 1.26 electrons, and the two across it 1.16 each on average. These counts move charge from anions to cations, so they compare only between sites with like neighbours, and to about 0.03 electron. In our tests an imbalance of under 0.2 electron followed the gradient poorly.", "The gradient at Ni1 and Ni2 is less sure than the known error says. In our repeats of gradients over 0.3 × 10²¹ V/m² that passed our other checks, our DFT code's and VASP's sizes differed by over a quarter at 17 of 48 sites of Ni and 12 of 44 of Ir, against 4% of all others.", "At Ni1, Ni2 and Ga, a coarser mesh of k-points may change the gradient by up to a quarter, or by 0.04 × 10²¹ V/m² where it is small."]}, "run_times": {"this_property": ["Our DFT code, r²SCAN single point with electric field gradients (7 atoms, 4,096 k-points, 800 eV cutoff): 44 s on 16 vCPUs (Intel Xeon).", "Our DFT code, r²SCAN single point with electric field gradients (7 atoms, 1,960 k-points, 800 eV cutoff): 83 s on 4 vCPUs (Intel Xeon).", "Our DFT code, r²SCAN single point (7 atoms, 968 k-points): 33 s on 4 vCPUs (Intel Xeon).", "Together these used 19 vCPU-minutes."]}}